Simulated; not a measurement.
{"material": "amorphous Sb₂₅As₂₃Ge₁₂Se₄₀", "nominal_atomic_percent": {"As": 23.0, "Ge": 12.0, "Sb": 25.0, "Se": 40.0}, "how_its_cells_were_made": "A learned potential (a NEP) cooled 6 melts of about 100 atoms (starting temperature 1200 K) at 0.7 K/ps, under 0.3 GPa, and another, PET-MAD, annealed them. VASP, in r²SCAN+rVV10 without spin, then relaxed each glass's atoms and volume at 0 K. The melts were cooled under a load, which was chosen to bring six trial glasses near their measured densities. So fast a quench leaves more disorder than a real glass has, and the composition may really crystallise or unmix.", "cell": "Number 2 of 6. One cell's values scatter about the glass's.", "atoms_in_the_cell": {"As": 23, "Ge": 12, "Sb": 25, "Se": 40}, "structure": {"method": "A learned potential's quench, last relaxed in r²SCAN+rVV10 by our DFT code.", "cubic_cell_side_angstrom": 14.262, "positions_angstrom": {"As": [[0.37, 6.48, 11.81], [1.99, 0.03, 10.54], [12.83, 0.92, 10.06], [2.49, 12.17, 5.68], [5.96, 8.04, 0.85], [13.79, 8.04, 8.29], [1.35, 8.12, 4.99], [4.16, 7.55, 2.48], [4.86, 9.37, 6.11], [0.94, 3.64, 8.62], [9.61, 7.75, 0.27], [12.52, 7.8, 11.81], [4.82, 13.51, 7.67], [2.28, 10.7, 7.76], [10.83, 6.01, 11.35], [3.98, 2.44, 3.37], [0.31, 9.75, 6.58], [3.16, 0.63, 0.13], [10.29, 11.21, 1.89], [4.42, 11.11, 4.41], [3.37, 2.89, 1.0], [3.05, 3.05, 7.69], [11.15, 2.2, 2.88]], "Ge": [[10.45, 0.36, 6.52], [12.14, 14.21, 14.18], [12.18, 10.76, 0.38], [5.79, 3.09, 0.6], [5.18, 7.01, 11.1], [13.47, 2.14, 2.08], [6.29, 13.34, 9.68], [13.74, 1.73, 7.95], [12.04, 7.36, 14.15], [8.08, 0.76, 5.8], [2.9, 0.74, 8.36], [7.82, 4.48, 5.66]], "Sb": [[8.78, 9.74, 12.72], [13.52, 5.93, 6.6], [2.28, 7.6, 13.43], [11.47, 10.78, 12.05], [8.12, 1.02, 12.34], [9.02, 7.77, 10.34], [10.74, 2.58, 9.7], [7.0, 9.76, 2.72], [0.64, 2.34, 10.98], [12.35, 11.72, 7.2], [4.09, 1.23, 11.95], [0.57, 12.18, 9.27], [11.49, 9.32, 8.74], [9.0, 5.02, 0.34], [7.99, 7.68, 7.56], [1.46, 2.53, 4.51], [7.22, 10.48, 7.02], [5.73, 4.25, 8.45], [5.2, 13.62, 1.33], [1.55, 8.15, 10.03], [10.95, 4.94, 2.47], [9.74, 8.73, 2.75], [5.41, 10.23, 13.66], [10.8, 13.27, 4.18], [2.74, 9.81, 2.72]], "Se": [[13.63, 12.58, 0.78], [2.3, 6.39, 1.46], [7.33, 6.25, 11.69], [7.72, 1.0, 9.74], [7.0, 1.2, 1.33], [8.18, 13.24, 4.19], [8.41, 11.52, 0.48], [10.11, 2.69, 12.22], [4.53, 9.27, 11.37], [13.37, 7.45, 4.46], [10.51, 7.92, 6.8], [0.27, 4.12, 2.78], [8.47, 4.34, 7.92], [6.79, 4.95, 1.73], [3.16, 11.02, 0.41], [4.09, 0.04, 3.56], [11.93, 2.31, 6.46], [12.49, 5.09, 0.14], [10.52, 13.25, 8.44], [7.29, 11.19, 9.59], [13.59, 1.8, 13.95], [6.27, 3.01, 12.48], [1.85, 6.16, 6.34], [0.4, 0.5, 3.26], [13.41, 8.86, 1.16], [4.97, 6.79, 8.75], [8.04, 2.57, 4.29], [6.52, 8.15, 4.8], [5.38, 13.24, 11.9], [10.98, 10.87, 5.18], [0.95, 0.07, 7.0], [0.7, 10.31, 11.19], [10.26, 0.73, 1.16], [12.12, 4.84, 9.74], [5.46, 4.84, 5.94], [9.06, 6.02, 4.45], [10.95, 13.36, 12.3], [3.7, 5.63, 12.36], [0.58, 11.51, 4.47], [5.84, 1.18, 6.66]]}}, "density": {"method": "The volume that VASP's r²SCAN+rVV10 gave after the learned potential's quench.", "known_error": "It was about 4% under the measured density in 32 chalcogenide glasses and films.", "g_per_cm3": 5.04}, "thermal_conductivity": {"method": "Calculated by the harmonic theory of Allen and Feldman, in r²SCAN+rVV10 without spin, by our plane-wave PAW DFT code. That relaxed the cell's atoms again at its volume, to 0.003 eV/Å, and found its force constants by perturbation theory, at 300 eV and Γ. They were interpolated to 4×4×4 wavevectors, with the long-ranged forces of the Born charges. A mode's diffusivity sums its couplings to the others by the heat flux, and we gave that sum's delta function a Gaussian's standard deviation of 0.38 meV, which is four spacings of the lower half of the modes. The modes have Bose–Einstein statistics, and the structure is frozen at every temperature. Anharmonicity, the long free paths of sound waves, any electrons' heat and a film's interfaces are left out.", "known_error": "It usually reads low, and it failed its check on changes. For about 35 chalcogenide glasses and films at room temperature, it gave a median of about 0.75 of the measured value, and 0.6 to 1.15 for eight in ten. Most bulk selenides read about 0.7, as did Ge₂Sb₂Te₅, the best-measured film, while one laboratory's films and two Te-rich glasses mostly read high. It followed the changes among bulk Ge–Ga–Se glasses, but among like tellurides it did worse than assuming none. Other temperatures are unchecked, and many such glasses soften or crystallise below 600 K.", "at_300_k_w_per_m_k": 0.155, "along_x_y_and_z_at_300_k_w_per_m_k": [0.163, 0.15, 0.15], "by_temperature_w_per_m_k": {"100 K": 0.141, "150 K": 0.149, "200 K": 0.152, "250 K": 0.154, "300 K": 0.155, "400 K": 0.155, "500 K": 0.156, "600 K": 0.156}}, "dielectric_response": {"method": "Perturbation theory in r²SCAN+rVV10 by our DFT code, on one shifted k-point, with the ions' part from the harmonic modes at Γ. One soft mode can dominate that part in a cell.", "known_error": "These weren't checked against measurements, and defect levels in a quenched cell's gap can inflate them. In 99 chalcogenide cells the electronic constant was a median 6% above that of a method in VASP, and the static one 9%. In this cell, the program warned that the k-points may be too few for this response.", "electronic_dielectric_constant": 12.7, "static_dielectric_constant": 20.8, "mean_born_charges_e": {"As": -0.16, "Ge": 2.2, "Sb": 2.1, "Se": -1.89}}, "run_times": ["r²SCAN+rVV10 relaxation, perturbation theory with a field and Allen–Feldman sums in our DFT code (100 atoms): 1,031 s on 16 vCPUs (AMD EPYC)."]}